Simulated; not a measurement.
{"material": "ScP on Si(110)", "family": "metallic compounds on silicon and germanium", "design": {"semiconductor": "Si", "face": "(110)", "contact": "ScP"}, "name": "ScP on Si(110)", "semiconductor": "Si", "semiconductor_face": "(110)", "contact": "ScP", "contact_structure": "relaxed from COD 2310238", "contact_space_group": "Fm-3m", "spin": "none, so any magnetic order is left out", "terminating_element": null, "segregated_element": null, "method": "Periodic cells of alternating semiconductor and contact, each with two interfaces and its own orientation of the contact, which takes the strain. The learned potential PET-MAD chose each cell's endings and arrangement. Our DFT code then relaxed all but the semiconductor's middle in r²SCAN (PAW, 480 eV). A barrier joins r²SCAN's Fermi level to the bulk's HSE06 band edges through the electrostatic potential in that middle, with spin–orbit coupling in the valence edge. It and the interface energy are means of the cell's two interfaces. The interface energy is against the bulk semiconductor and the strained contact, whose strain energy is the learned potential's, at the chemical potentials given, which are in the middle of any range that is left free, and against the pure element for any added atoms. That with no reservoir has each cell at the potentials that favour it least, of those that the two crystals allow. A relaxation has settled once its forces are under 0.12 eV/Å and the next step promises under 0.03 eV, or once they are under 0.35 eV/Å and two steps have gained under 0.03 eV.", "check_against_measurements": {"summary": "This method failed its comparison with measurements on such contacts. Against published barriers of 12 compound contacts on Si and Ge, half of them sputtered nitrides and most with one reading, it was 0.30 eV off (root mean square). The difference between two contacts was 0.36 eV off, which is worse than the 0.26 eV of predicting none, and had the right sign in only 7 of 18 pairs that differ by 0.2 eV or more. Three of the nitrides, including the worst miss, had an amorphous layer at the interface, which the calculation lacks, but it fails without them too. SiGe and interface energies are unchecked. So these values are this method's, and aren't known to be a real contact's.", "properties": {}}, "notes": ["every interface is clean and at 0 K; the search lets the outer 3 to 4 Å of each crystal mix, which for a reactive metal can take up most or all of the contact, as that may be only 11 Å thick", "the search is short and can miss the lowest arrangement, and the barriers have no image lowering or band bending", "the k-mesh is shifted to leave out the zone's centre, so states at a band's very edge aren't sampled; a negative barrier means that the Fermi level lies in the band, and its size is rough", "VASP supplied the band edges' small steps from the k-mesh to the true extrema, and the spin–orbit shift"], "electron_barrier_eV": 0.67, "hole_barrier_eV": 0.45, "hse06_band_gap_eV": 1.12, "interface_energy_J_per_m2": 1.01, "interface_energy_with_no_reservoir_J_per_m2": 1.89, "values_are": "means over the cells", "cells_without_a_result": 0, "barrier_standard_error_eV": 0.19, "barrier_standard_error_is": "from these cells' scatter", "chemical_potentials_against_the_elements_eV": {"Si": 0.0, "Sc": -1.71, "P": -1.71}, "cells": [{"contact_face": "(110)", "contact_strains_percent": [2.3, 2.3], "area_angstrom2": 41.8, "formula": "P10Sc14Si50", "electron_barrier_eV": 0.48, "hole_barrier_eV": 0.64, "interface_energy_J_per_m2": 0.88, "k_mesh": [4, 4, 1], "largest_force_eV_per_angstrom": 0.07, "relaxation_settled": true, "thickest_mixed_layer_angstrom": 0.0, "contact_atoms": 24, "contact_atoms_over_3.6_angstrom_from_the_semiconductors": 14, "structure_from_the_learned_potential": {"lattice_angstrom": [[3.846, 5.44, 0.0], [-3.846, 5.44, 0.0], [3.827, -0.016, 34.878]], "species": ["Sc", "P", "P", "Sc", "Sc", "Sc", "Si", "Si", "Si", "Si", "Si", "Si", "Si", "Si", "Si", "Si", "Si", "Si", "Si", "Si", "Si", "Si", "Si", "Si", "Si", "Si", "Si", "Si", "Si", "Si", "Si", "Si", "Si", "Si", "Si", "Si", "Si", "Si", "Si", "Si", "Si", "Si", "Si", "Si", "Si", "Si", "Si", "Si", "Si", "Si", "Si", "Si", "Si", "Si", "Si", "Si", "Sc", "Sc", "Sc", "P", "P", "Sc", "Sc", "P", "Sc", "P", "Sc", "P", "Sc", "P", "Sc", "P", "Sc", "P"], "cartesian_positions_angstrom": [[0.007, 2.636, -13.768], [0.007, 5.35, -13.774], [0.007, 10.818, -13.732], [0.008, 8.055, -13.711], [-1.856, 5.337, -11.978], [1.869, 5.335, -11.978], [-1.78, 2.633, -11.626], [1.789, 2.634, -11.624], [0.006, 8.896, -10.934], [0.012, 5.396, -9.766], [1.895, 6.861, -9.614], [-1.867, 6.862, -9.614], [-3.834, 5.431, -9.582], [0.006, 4.124, -7.767], [0.006, 9.504, -7.675], [1.907, 2.739, -7.677], [-1.896, 2.739, -7.677], [-1.924, 6.797, -5.769], [1.934, 6.797, -5.769], [-3.843, 5.436, -5.758], [0.004, 5.439, -5.791], [0.0, 9.519, -3.846], [0.0, 4.08, -3.846], [1.923, 2.72, -3.846], [-1.923, 2.72, -3.846], [-1.923, 6.8, -1.923], [1.923, 6.8, -1.923], [-3.846, 5.44, -1.923], [0.0, 5.44, -1.923], [0.0, 9.519, 0.0], [0.0, 4.08, 0.0], [-1.923, 8.159, 0.0], [-1.923, 2.72, 0.0], [-1.923, 6.8, 1.923], [1.923, 6.8, 1.923], [-3.846, 5.44, 1.923], [0.0, 5.44, 1.923], [0.0, 9.519, 3.846], [0.0, 4.08, 3.846], [-1.923, 8.159, 3.846], [-1.923, 2.72, 3.846], [-1.932, 6.792, 5.765], [1.926, 6.792, 5.765], [-3.851, 5.43, 5.758], [-0.004, 5.435, 5.792], [-1.909, 2.731, 7.674], [1.893, 2.729, 7.674], [-0.008, 9.493, 7.671], [-0.007, 4.115, 7.765], [-0.009, -0.022, 9.577], [-1.891, 6.844, 9.607], [1.875, 6.848, 9.608], [-0.008, 5.384, 9.762], [-0.011, 8.891, 10.944], [1.769, 2.623, 11.612], [-1.794, 2.622, 11.616], [-1.871, 5.326, 11.977], [1.848, 5.325, 11.975], [-0.011, 8.039, 13.705], [-0.012, 10.804, 13.725], [-0.012, 5.335, 13.77], [-0.01, 2.621, 13.762], [-1.949, 5.34, 15.588], [-1.926, 8.062, 15.565], [1.929, 5.34, 15.587], [1.903, 8.062, 15.565], [-0.01, 8.06, 17.436], [-0.012, 10.779, 17.443], [-0.01, 2.621, 17.436], [-0.012, 5.34, 17.429], [-1.919, 5.34, 19.285], [-1.944, 8.062, 19.306], [1.898, 5.34, 19.284], [1.92, 8.062, 19.307]]}, "structure_relaxed_in_r2scan": {"lattice_angstrom": [[3.846, 5.44, 0.0], [-3.846, 5.44, 0.0], [3.829, 0.006, 34.8]], "species": ["Sc", "P", "P", "Sc", "Sc", "Sc", "Si", "Si", "Si", "Si", "Si", "Si", "Si", "Si", "Si", "Si", "Si", "Si", "Si", "Si", "Si", "Si", "Si", "Si", "Si", "Si", "Si", "Si", "Si", "Si", "Si", "Si", "Si", "Si", "Si", "Si", "Si", "Si", "Si", "Si", "Si", "Si", "Si", "Si", "Si", "Si", "Si", "Si", "Si", "Si", "Si", "Si", "Si", "Si", "Si", "Si", "Sc", "Sc", "Sc", "P", "P", "Sc", "Sc", "P", "Sc", "P", "Sc", "P", "Sc", "P", "Sc", "P", "Sc", "P"], "cartesian_positions_angstrom": [[0.007, 2.605, -13.798], [0.006, 5.304, -13.723], [0.006, 10.792, -13.672], [0.007, 8.026, -13.721], [-1.852, 5.33, -11.942], [1.864, 5.33, -11.943], [-1.773, 2.64, -11.603], [1.783, 2.641, -11.603], [0.005, 8.859, -10.888], [0.006, 5.419, -9.755], [1.884, 6.871, -9.6], [-1.87, 6.872, -9.601], [-3.839, 5.416, -9.598], [0.004, 4.147, -7.753], [0.004, 9.49, -7.686], [1.887, 2.745, -7.667], [-1.878, 2.745, -7.666], [-1.929, 6.801, -5.764], [1.935, 6.8, -5.764], [-3.843, 5.431, -5.761], [0.003, 5.447, -5.785], [0.0, 9.519, -3.846], [0.0, 4.08, -3.846], [1.923, 2.72, -3.846], [-1.923, 2.72, -3.846], [-1.923, 6.8, -1.923], [1.923, 6.8, -1.923], [-3.846, 5.44, -1.923], [0.0, 5.44, -1.923], [0.0, 9.519, 0.0], [0.0, 4.08, 0.0], [-1.923, 8.159, 0.0], [-1.923, 2.72, 0.0], [-1.923, 6.8, 1.923], [1.923, 6.8, 1.923], [-3.846, 5.44, 1.923], [0.0, 5.44, 1.923], [0.0, 9.519, 3.846], [0.0, 4.08, 3.846], [-1.923, 8.159, 3.846], [-1.923, 2.72, 3.846], [-1.936, 6.8, 5.766], [1.929, 6.8, 5.766], [-3.85, 5.429, 5.763], [-0.003, 5.446, 5.787], [-1.888, 2.742, 7.672], [1.877, 2.742, 7.672], [-0.006, 9.488, 7.688], [-0.005, 4.146, 7.757], [-0.007, -0.029, 9.604], [-1.885, 6.867, 9.607], [1.872, 6.867, 9.607], [-0.007, 5.416, 9.762], [-0.009, 8.862, 10.905], [1.769, 2.636, 11.61], [-1.787, 2.636, 11.611], [-1.866, 5.327, 11.954], [1.849, 5.327, 11.953], [-0.01, 8.025, 13.734], [-0.009, 10.79, 13.686], [-0.009, 5.302, 13.738], [-0.011, 2.603, 13.81], [-1.934, 5.328, 15.588], [-1.919, 8.049, 15.55], [1.913, 5.328, 15.588], [1.897, 8.048, 15.55], [-0.011, 8.051, 17.411], [-0.011, 10.767, 17.404], [-0.01, 2.611, 17.408], [-0.01, 5.327, 17.415], [-1.933, 5.331, 19.231], [-1.949, 8.052, 19.267], [1.912, 5.331, 19.231], [1.928, 8.052, 19.267]]}}, {"contact_face": "(110)", "contact_strains_percent": [2.3, 2.3], "area_angstrom2": 62.8, "formula": "P19Sc21Si78", "electron_barrier_eV": 0.87, "hole_barrier_eV": 0.25, "interface_energy_J_per_m2": 1.14, "k_mesh": [4, 4, 1], "largest_force_eV_per_angstrom": 0.048, "relaxation_settled": true, "thickest_mixed_layer_angstrom": 0.0, "contact_atoms": 40, "contact_atoms_over_3.6_angstrom_from_the_semiconductors": 30, "structure_from_the_learned_potential": {"lattice_angstrom": [[3.846, 5.44, 0.0], [-7.693, 5.44, 0.0], [3.813, -0.029, 38.107]], "species": ["Sc", "Sc", "Sc", "P", "P", "P", "Sc", "Sc", "Sc", "P", "P", "Si", "Si", "Si", "Si", "Si", "Si", "Si", "Si", "Si", "Si", "Si", "Si", "Si", "Si", "Si", "Si", "Si", "Si", "Si", "Si", "Si", "Si", "Si", "Si", "Si", "Si", "Si", "Si", "Si", "Si", "Si", "Si", "Si", "Si", "Si", "Si", "Si", "Si", "Si", "Si", "Si", "Si", "Si", "Si", "Si", "Si", "Si", "Si", "Si", "Si", "Si", "Si", "Si", "Si", "Si", "Si", "Si", "Si", "Si", "Si", "Si", "Si", "Si", "Si", "Si", "Si", "Si", "Si", "Si", "Si", "Si", "Si", "Si", "Si", "Si", "Si", "Si", "Si", "P", "P", "Sc", "Sc", "Sc", "P", "P", "P", "Sc", "Sc", "Sc", "Sc", "Sc", "Sc", "P", "P", "P", "Sc", "Sc", "Sc", "P", "P", "P", "Sc", "Sc", "Sc", "P", "P", "P"], "cartesian_positions_angstrom": [[-1.594, 5.338, -15.378], [-0.285, 1.488, -15.38], [-2.865, 8.852, -15.353], [0.982, 6.132, -15.359], [-4.113, 4.342, -15.356], [-5.465, 7.922, -15.354], [1.85, 4.393, -13.615], [0.107, 7.873, -13.618], [-4.788, 6.131, -13.537], [-2.298, 7.029, -13.428], [-7.28, 5.236, -13.427], [-1.881, 2.676, -11.705], [-0.015, 4.143, -11.711], [-5.737, 8.103, -11.571], [-3.853, 4.157, -11.568], [-1.933, 8.137, -11.466], [-3.807, 9.564, -11.466], [-1.937, 1.41, -9.697], [0.031, 5.403, -9.698], [-1.913, 6.728, -9.597], [0.009, 0.089, -9.596], [-5.734, 6.848, -9.592], [-3.864, 5.411, -9.589], [-1.916, 2.718, -7.728], [-1.928, 8.142, -7.702], [0.006, 4.094, -7.728], [-3.828, 9.55, -7.702], [1.939, 2.756, -7.672], [-3.848, 4.056, -7.673], [-1.924, 6.797, -5.768], [-5.761, 6.807, -5.768], [-1.918, 1.366, -5.785], [-3.847, 5.437, -5.765], [0.008, 0.009, -5.765], [0.002, 5.44, -5.782], [-3.846, 4.08, -3.846], [-3.846, 9.519, -3.846], [0.0, 4.08, -3.846], [-1.923, 8.159, -3.846], [1.923, 2.72, -3.846], [-1.923, 2.72, -3.846], [-1.923, 6.8, -1.923], [-5.77, 6.8, -1.923], [-1.923, 1.36, -1.923], [-3.846, 5.44, -1.923], [0.0, 0.0, -1.923], [0.0, 5.44, -1.923], [-3.846, 4.08, 0.0], [-3.846, 9.519, 0.0], [0.0, 4.08, 0.0], [-1.923, 8.159, 0.0], [1.923, 2.72, 0.0], [-1.923, 2.72, 0.0], [-1.923, 6.8, 1.923], [-5.77, 6.8, 1.923], [-1.923, 1.36, 1.923], [-3.846, 5.44, 1.923], [0.0, 0.0, 1.923], [0.0, 5.44, 1.923], [-3.846, 4.08, 3.846], [-3.846, 9.519, 3.846], [0.0, 4.08, 3.846], [-1.923, 8.159, 3.846], [1.923, 2.72, 3.846], [-1.923, 2.72, 3.846], [-1.923, 6.802, 5.765], [-5.772, 6.8, 5.782], [-1.932, 1.351, 5.765], [-3.846, 5.443, 5.767], [-0.005, -0.005, 5.784], [-0.008, 5.432, 5.767], [-0.016, 4.044, 7.671], [-1.921, 8.184, 7.672], [-3.842, 4.098, 7.7], [-1.942, 2.69, 7.702], [-3.854, 9.522, 7.726], [-5.776, 8.146, 7.727], [-0.038, 5.393, 9.59], [-1.907, 6.829, 9.588], [-3.856, 5.51, 9.594], [1.91, 6.71, 9.595], [-3.836, 10.83, 9.696], [-5.801, 6.833, 9.695], [-3.835, 4.101, 11.462], [-1.96, 2.674, 11.465], [-1.917, 8.083, 11.563], [-0.031, 4.131, 11.564], [-3.888, 9.564, 11.704], [-5.751, 8.094, 11.705], [-3.465, 5.212, 13.422], [1.516, 7.003, 13.425], [-0.972, 6.105, 13.533], [-5.872, 4.368, 13.612], [0.078, 2.405, 13.612], [-1.652, 7.895, 15.351], [-0.301, 4.314, 15.352], [-6.745, 6.105, 15.355], [-2.898, 3.387, 15.349], [-4.167, 6.902, 15.373], [2.217, 5.31, 15.374], [-2.276, 9.711, 17.204], [0.329, 2.496, 17.205], [-0.974, 6.104, 17.212], [-4.821, 8.824, 17.117], [1.596, 7.011, 17.2], [-3.547, 5.198, 17.2], [2.241, 5.176, 19.051], [-2.896, 3.384, 19.051], [-4.188, 7.029, 19.052], [-0.329, 4.292, 19.052], [-1.622, 7.914, 19.051], [-6.745, 6.103, 19.051], [-0.974, 6.104, 20.89], [-2.276, 9.71, 20.895], [0.33, 2.495, 20.896], [-3.546, 5.195, 20.904], [-4.821, 8.822, 20.987], [1.596, 7.01, 20.904]]}, "structure_relaxed_in_r2scan": {"lattice_angstrom": [[3.846, 5.44, 0.0], [-7.693, 5.44, 0.0], [3.819, -0.026, 38.055]], "species": ["Sc", "Sc", "Sc", "P", "P", "P", "Sc", "Sc", "Sc", "P", "P", "Si", "Si", "Si", "Si", "Si", "Si", "Si", "Si", "Si", "Si", "Si", "Si", "Si", "Si", "Si", "Si", "Si", "Si", "Si", "Si", "Si", "Si", "Si", "Si", "Si", "Si", "Si", "Si", "Si", "Si", "Si", "Si", "Si", "Si", "Si", "Si", "Si", "Si", "Si", "Si", "Si", "Si", "Si", "Si", "Si", "Si", "Si", "Si", "Si", "Si", "Si", "Si", "Si", "Si", "Si", "Si", "Si", "Si", "Si", "Si", "Si", "Si", "Si", "Si", "Si", "Si", "Si", "Si", "Si", "Si", "Si", "Si", "Si", "Si", "Si", "Si", "Si", "Si", "P", "P", "Sc", "Sc", "Sc", "P", "P", "P", "Sc", "Sc", "Sc", "Sc", "Sc", "Sc", "P", "P", "P", "Sc", "Sc", "Sc", "P", "P", "P", "Sc", "Sc", "Sc", "P", "P", "P"], "cartesian_positions_angstrom": [[-1.598, 5.335, -15.376], [-0.293, 1.486, -15.376], [-2.87, 8.85, -15.37], [0.977, 6.131, -15.325], [-4.107, 4.338, -15.325], [-5.478, 7.923, -15.324], [1.848, 4.381, -13.615], [0.1, 7.88, -13.617], [-4.794, 6.129, -13.513], [-2.3, 7.036, -13.426], [-7.288, 5.223, -13.424], [-1.899, 2.695, -11.676], [-0.007, 4.114, -11.681], [-5.724, 8.086, -11.577], [-3.871, 4.167, -11.575], [-1.943, 8.126, -11.456], [-3.804, 9.568, -11.457], [-1.944, 1.408, -9.686], [0.035, 5.399, -9.688], [-1.918, 6.713, -9.597], [0.01, 0.098, -9.596], [-5.73, 6.85, -9.582], [-3.872, 5.401, -9.58], [-1.919, 2.716, -7.721], [-1.933, 8.136, -7.702], [0.005, 4.091, -7.722], [-3.826, 9.551, -7.701], [1.941, 2.759, -7.672], [-3.854, 4.05, -7.672], [-1.927, 6.795, -5.768], [-5.76, 6.81, -5.768], [-1.919, 1.366, -5.784], [-3.85, 5.433, -5.767], [0.01, 0.009, -5.766], [0.002, 5.438, -5.783], [-3.846, 4.08, -3.846], [-3.846, 9.519, -3.846], [0.0, 4.08, -3.846], [-1.923, 8.159, -3.846], [1.923, 2.72, -3.846], [-1.923, 2.72, -3.846], [-1.923, 6.8, -1.923], [-5.77, 6.8, -1.923], [-1.923, 1.36, -1.923], [-3.846, 5.44, -1.923], [0.0, 0.0, -1.923], [0.0, 5.44, -1.923], [-3.846, 4.08, 0.0], [-3.846, 9.519, 0.0], [0.0, 4.08, 0.0], [-1.923, 8.159, 0.0], [1.923, 2.72, 0.0], [-1.923, 2.72, 0.0], [-1.923, 6.8, 1.923], [-5.77, 6.8, 1.923], [-1.923, 1.36, 1.923], [-3.846, 5.44, 1.923], [0.0, 0.0, 1.923], [0.0, 5.44, 1.923], [-3.846, 4.08, 3.846], [-3.846, 9.519, 3.846], [0.0, 4.08, 3.846], [-1.923, 8.159, 3.846], [1.923, 2.72, 3.846], [-1.923, 2.72, 3.846], [-1.919, 6.807, 5.768], [-5.771, 6.803, 5.785], [-1.933, 1.352, 5.768], [-3.843, 5.446, 5.768], [-0.003, -0.005, 5.784], [-0.009, 5.43, 5.768], [-0.018, 4.043, 7.674], [-1.916, 8.191, 7.674], [-3.837, 4.105, 7.704], [-1.944, 2.689, 7.705], [-3.851, 9.525, 7.724], [-5.775, 8.15, 7.725], [-0.04, 5.388, 9.587], [-1.898, 6.839, 9.584], [-3.851, 5.526, 9.602], [1.913, 6.702, 9.6], [-3.826, 10.83, 9.692], [-5.804, 6.84, 9.691], [-3.824, 4.112, 11.463], [-1.964, 2.67, 11.464], [-1.896, 8.071, 11.581], [-0.044, 4.151, 11.583], [-3.869, 9.544, 11.683], [-5.762, 8.123, 11.686], [-3.466, 5.202, 13.435], [1.523, 7.015, 13.433], [-0.973, 6.108, 13.522], [-5.868, 4.356, 13.626], [0.078, 2.416, 13.624], [-1.658, 7.898, 15.337], [-0.287, 4.314, 15.335], [-6.742, 6.106, 15.335], [-2.896, 3.387, 15.381], [-4.166, 6.9, 15.39], [2.22, 5.312, 15.389], [-2.279, 9.712, 17.211], [0.332, 2.499, 17.211], [-0.973, 6.105, 17.215], [-4.82, 8.826, 17.098], [1.593, 7.018, 17.189], [-3.54, 5.193, 17.189], [2.24, 5.185, 19.036], [-2.897, 3.385, 19.036], [-4.187, 7.025, 19.036], [-0.328, 4.296, 19.035], [-1.619, 7.914, 19.035], [-6.743, 6.105, 19.035], [-0.974, 6.104, 20.855], [-2.28, 9.71, 20.859], [0.331, 2.498, 20.859], [-3.541, 5.193, 20.881], [-4.82, 8.824, 20.972], [1.593, 7.016, 20.881]]}}], "notes_on_the_results": {"notes": ["the search could add or remove atoms at the chemical potentials given, as if from a reservoir, and the interface energy includes what that gained; had the two crystals been their only source, with pure elements left over, the same cells would give 1.89 J/m², or less if those elements reacted in turn"]}, "run_times": ["structure search with the learned potential PET-MAD, 5 runs (74 to 178 atoms): 649 to 775 s each on 16 vCPUs (AMD EPYC).", "r²SCAN relaxation in our DFT code, 2 runs (74 to 118 atoms): 43 to 82 s each on 16 vCPUs (AMD EPYC).", "r²SCAN single point in our DFT code (74 atoms): 59 s on 16 vCPUs (AMD EPYC).", "r²SCAN single point in our DFT code (118 atoms): 198 s on 16 vCPUs (Intel Xeon)."]}